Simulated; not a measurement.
{"formula": "ScVO4", "space_group": "I4_1/amd", "property": "phonon spectrum", "method": {"name": "harmonic phonons by finite displacements in r²SCAN", "program": "The DFT code for the forces and phonopy 4.13 for the interpolation, with our own scripts for the force constants and sums", "known_error": "In our tests of r²SCAN on insulators without moments, the highest optical frequency at Γ, without any longitudinal shift, was typically 1.3% from the measured one (91 crystals) and the entropy at 298 K 1.2% (62), with nine in ten within about 6 and 4%, but one soft polar mode was 30% too low."}, "notes": ["The force constants are from frozen waves at 4 distinct wavevectors, on a superlattice that is at least 11 Å across.", "The LO–TO splitting is from Born charges and ε∞ found by perturbation theory with r²SCAN.", "The optical frequencies at Γ are without the shift of the longitudinal modes.", "The sums over the modes are given whether or not the crystal survives to each temperature, and leave out anharmonicity and thermal expansion.", "An instability between the calculated wavevectors could be missed, as could a weak one to a uniform strain.", "The Debye temperature is that of a Debye spectrum with the same mean frequency, and can lie far from the usual one, which rests on the sound waves.", "Wavevectors q are in the reciprocal axes of the conventional cell.", "The remaining notes are on the crystal's structure and ground state.", "In our tests on thirteen oxides of pentavalent V, the gap in r²SCAN was from 13% narrower than the measured one to 30% wider, and more often wider."], "caution": "Some of these results are doubtful; see the notes after them.", "structure": {"origin_choice": 2, "cell": {"a": 6.78, "c": 6.118}, "sites": [["Sc", "4a", 0, 0.75, 0.125], ["V", "4b", 0, 0.25, 0.375], ["O", "16h", 0, 0.0571, 0.197]], "relaxed_in": "r²SCAN", "starting_structure": "a measured one from the Crystallography Open Database"}, "values": {"has_imaginary_modes": false, "highest_frequency_cm-1": 986, "optical_frequencies_at_gamma_cm-1": [104, 122, 122, 167, 167, 179, 191, 200, 200, 205, 268, 268, 269, 277, 306, 306, 320, 320, 350, 370, 402, 402, 446, 454, 494, 788, 788, 817, 831, 864, 864, 916, 939], "highest_longitudinal_frequency_at_gamma_cm-1": 975, "frequencies_at_zone_boundary_cm-1": {"q = (1/2, 0, 1/2)": [83, 108, 130, 137, 145, 149, 173, 196, 215, 217, 221, 253, 255, 264, 272, 280, 281, 291, 307, 315, 340, 345, 352, 378, 406, 431, 447, 511, 800, 801, 804, 856, 863, 919, 926, 983], "q = (0, 0, 1)": [94, 94, 131, 131, 156, 156, 195, 195, 217, 217, 218, 218, 234, 234, 263, 263, 289, 289, 295, 295, 321, 321, 383, 383, 393, 393, 493, 493, 781, 781, 875, 875, 913, 913, 928, 928], "q = (1/2, 1/2, 0)": [104, 104, 151, 151, 177, 177, 191, 191, 198, 198, 235, 235, 238, 238, 262, 262, 268, 268, 311, 311, 342, 342, 344, 344, 424, 424, 481, 481, 809, 809, 848, 848, 912, 912, 943, 943]}, "dispersion_cm-1": {"(ζ, 0, 0)": {"ζ = 0": [0, 0, 0, 104, 122, 122, 167, 167, 179, 191, 200, 200, 205, 268, 269, 277, 306, 306, 320, 320, 350, 370, 370, 402, 402, 446, 454, 494, 788, 817, 831, 864, 864, 916, 939, 967], "ζ = 1/2*": [79, 82, 113, 135, 161, 167, 179, 188, 193, 208, 216, 217, 243, 251, 263, 265, 278, 280, 305, 310, 335, 344, 353, 390, 396, 430, 466, 506, 787, 813, 841, 871, 894, 917, 927, 956], "ζ = 1": [94, 94, 131, 131, 156, 156, 195, 195, 217, 217, 218, 218, 234, 234, 263, 263, 289, 289, 295, 295, 321, 321, 383, 383, 393, 393, 493, 493, 781, 781, 875, 875, 913, 913, 928, 928]}, "(ζ, ζ, 0)": {"ζ = 0": [0, 0, 0, 104, 122, 122, 167, 167, 179, 191, 200, 200, 205, 268, 269, 277, 306, 306, 320, 320, 350, 370, 370, 402, 402, 446, 454, 494, 788, 817, 831, 864, 864, 916, 939, 967], "ζ = 1/4*": [25, 79, 127, 128, 145, 153, 168, 169, 190, 197, 209, 214, 222, 250, 273, 282, 287, 296, 298, 320, 352, 356, 376, 379, 383, 444, 463, 494, 794, 817, 834, 862, 883, 923, 931, 963], "ζ = 1/2": [104, 104, 151, 151, 177, 177, 191, 191, 198, 198, 235, 235, 238, 238, 262, 262, 268, 268, 311, 311, 342, 342, 344, 344, 424, 424, 481, 481, 809, 809, 848, 848, 912, 912, 943, 943]}, "(0, 0, ζ)": {"ζ = 0": [0, 0, 0, 104, 122, 122, 167, 167, 179, 200, 200, 205, 268, 268, 269, 277, 306, 306, 320, 320, 350, 366, 370, 402, 402, 446, 458, 494, 788, 788, 831, 864, 864, 916, 939, 975], "ζ = 1/2*": [53, 53, 113, 113, 134, 134, 134, 174, 206, 228, 239, 274, 274, 276, 276, 281, 307, 307, 324, 324, 327, 342, 353, 356, 356, 432, 441, 516, 798, 798, 816, 854, 854, 917, 925, 985], "ζ = 1": [94, 94, 131, 131, 156, 156, 195, 195, 217, 217, 218, 218, 234, 234, 263, 263, 289, 289, 295, 295, 321, 321, 383, 383, 393, 393, 493, 493, 781, 781, 875, 875, 913, 913, 928, 928]}}, "density_of_states": {"bin_width_cm-1": 50, "percent_of_modes": [0, 3, 10, 11, 12, 14, 11, 8, 4, 4, 2, 0, 0, 0, 0, 3, 6, 4, 7, 3]}, "mean_frequency_cm-1": 400, "mean_frequency_by_element_cm-1": {"Sc": 238, "V": 429, "O": 433}, "debye_temperature_of_the_mean_frequency_K": 768, "widest_gap_cm-1": 264, "branch_groups": [{"branches": 28, "range_cm-1": [0, 517], "kinetic_energy_percent": {"O": 64, "Sc": 21, "V": 15}}, {"branches": 8, "range_cm-1": [781, 986], "kinetic_energy_percent": {"O": 77, "V": 22}}], "zero_point_energy_meV_per_atom": 74.4, "vibrational_free_energy_meV_per_atom": {"50 K": 74, "100 K": 73, "200 K": 65, "298 K": 49, "600 K": -32, "1000 K": -195}, "vibrational_entropy_J_per_K_mol_atoms": {"50 K": 0.8, "100 K": 4.0, "200 K": 11.8, "298 K": 18.4, "600 K": 32.8, "1000 K": 44.7}, "isochoric_heat_capacity_J_per_K_mol_atoms": {"50 K": 2.2, "100 K": 7.6, "200 K": 14.7, "298 K": 18.2, "600 K": 22.6, "1000 K": 24.0}, "isochoric_specific_heat_at_298_K_J_per_g_K": 0.684, "mean_on_site_force_constant_N_per_m": {"Sc": 181, "V": 812, "O": 251}, "rms_displacement_along_one_axis_at_298_K_Å": null, "rms_displacement_along_one_axis_at_0_K_Å": null, "rms_displacement_by_axis_at_298_K_Å": null}, "measured": ["Measured: highest zone-centre phonon 914.2 cm⁻¹ (powder, Raman)."], "ground_state": {"method": "r²SCAN", "program": "dft", "energy_above_hull_meV_per_atom": 0, "magnetic_order": "none"}, "notes_on_the_results": {"notes": ["No mode is imaginary at the wavevectors that were calculated. Between them the interpolation dips to 25i cm⁻¹ in a few modes, which is probably its own error. Calculated directly at q = (1/6, 1/6, 0), where it gave 25i, the lowest mode is 34 cm⁻¹.", "The zone's boundary is listed only where a wave doubles the cell. The softest mode there has 44% of its kinetic energy on O, 32% on V and 25% on Sc, and moves the atoms mostly perpendicular to c. O moves furthest.", "The displacements are unsettled and may be far off, and the sums at 50 to 200 K are less sure than the rest, since they rest on the longest waves, which the interpolation makes too soft.", "The dispersion's lines are in the reciprocal axes of the conventional cell, and run from Γ up to the wave that doubles the primitive cell. A point with * is interpolated, which is least sure for the lowest branches, and can make a real mode imaginary. At ζ = 0 the longitudinal modes have their shift for that direction. Here the interpolation may well make the lowest modes too soft."]}, "run_times": {"this_property": ["r²SCAN single point, 10 runs (12 atoms): from 7 s (150 k-points) to 38 s (128 k-points) on 4 vCPUs, summing to 3.6 min.", "r²SCAN single point, 24 runs: from 11 s (24 atoms, 64 k-points) to 2.0 min (72 atoms, 25 k-points) on 16 vCPUs, summing to 14 min.", "r²SCAN DFPT permittivity and Born charges with their ground state (12 atoms, 4×4×4 k-mesh): 1.7 min on 4 vCPUs (Intel Xeon).", "phonopy, phonon spectrum and thermal properties from given force constants (12 atoms): 3 s on 4 vCPUs (AMD EPYC).", "phonopy, phonon density of states from given force constants (12 atoms): 2 s on 4 vCPUs (AMD EPYC).", "phonopy, phonon dispersion from given force constants (12 atoms): 2 s on 4 vCPUs (AMD EPYC).", "Together these used 4.1 vCPU-hours."]}}